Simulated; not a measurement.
{"formula": "Bi2IrO6", "space_group": "Pc", "property": "band gap", "method": {"name": "HSE06, without phonons or spin–orbit coupling", "program": "dft", "known_error": "In our one test on a magnet of a 4d or 5d metal HSE06's gap was about 2 eV wider than the measured one, and in 44 magnetic insulators of 3d metals it missed by 0.7 eV on average."}, "notes": ["Spin–orbit coupling, which is left out, may narrow or close this gap.", "In our tests on 266 insulators with bismuth, it took 0.45 eV off the gap in the median, and up to 1.7.", "HSE06 with spin–orbit coupling isn't set up here for magnets.", "An atomic sphere holds only a third to three quarters of a 4d or 5d ion's spin.", "Coordinates of k are in the reciprocal axes of the conventional cell.", "The remaining notes are on the crystal's structure and ground state.", "Without a U, r²SCAN can turn an insulating oxide or halide with moments into a metal.", "The magnetic orders were compared without spin–orbit coupling, which is strong on Ir, and can change which is lowest.", "r²SCAN can give a metal moments that are too large, or that the real one lacks, and can choose the wrong order."], "caution": "Some of these results are doubtful; see the notes after them.", "values": {"band_gap_eV": 0.63, "gap_type": "indirect", "valence_top_at": "zone-boundary point k = (0.5, 0.5, 0)", "conduction_bottom_at": "Γ", "least_direct_gap_eV": 0.91, "least_direct_gap_at": "zone-boundary point k = (0.5, 0.5, 0)", "band_gap_with_spin_orbit_eV": null, "sizes_of_the_largest_moments_within_atomic_spheres_μB": {"Ir": 1.0, "O": 0.32}}, "structure": {"cell": {"a": 8.783, "b": 5.273, "c": 5.273, "beta": 106.88}, "sites": [["Bi", "2a", 0, 0.2373, 0], ["Bi", "2a", 0.3157, 0.2637, 0.6532], ["Ir", "2a", 0.6539, 0.2494, 0.2643], ["O", "2a", 0.1525, 0.0076, 0.8086], ["O", "2a", 0.159, 0.4916, 0.3129], ["O", "2a", 0.4325, 0.3274, 0.1432], ["O", "2a", 0.6019, 0.0486, 0.5361], ["O", "2a", 0.6997, 0.4483, 0.9863], ["O", "2a", 0.874, 0.1717, 0.3788]], "relaxed_in": "r²SCAN", "starting_structure": "a guess, made by putting other elements into another crystal's structure, and relaxing or resizing it with learned potentials"}, "ground_state": {"method": "r²SCAN", "program": "dft", "energy_above_hull_meV_per_atom": 16, "band_gap_eV": 0.0, "band_gap_with_spin_orbit_eV": 0.0, "magnetic_order": "antiferromagnetic"}, "notes_on_the_results": {"notes": ["HSE06 can hold up moments and open a false gap in a compound of a 4d or 5d metal that is really a metal, as many ruthenates and molybdates are.", "The structure was relaxed as a metal's, since r²SCAN leaves it no gap.", "The remaining notes are on the crystal's structure and ground state.", "Learned potentials relaxed some other structures of this formula and put them higher, and DFT didn't calculate them, so one may still be lower.", "Spin–orbit coupling takes the ground state's density of states at the Fermi level from 0.07 to 0.17 per eV per atom."]}, "run_times": {"this_property": ["HSE06 single point with band energies, 2 runs (18 atoms, 75 k-points, spin-polarised): 2.5 min (bands at 6 k-points) and 2.9 min (bands at 7 k-points) on 16 vCPUs (AMD EPYC).", "PBEsol+U single point, 4 runs (18 atoms, 12 k-points, spin-polarised): 9 to 13 s each on 4 vCPUs (AMD EPYC), summing to 45 s.", "PBEsol+U search for the lowest filling of the orbitals (18 atoms, 12 k-points, spin-polarised, light settings): 23 s on 4 vCPUs (AMD EPYC).", "HSE06 single point with band energies (18 atoms, 75 k-points, bands at 6 k-points, spin-polarised): 14 min on 16 vCPUs (AMD EPYC).", "Together these used 5.3 vCPU-hours."]}}